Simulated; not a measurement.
{"formula": "SnO", "space_group": "P4/nmm", "property": "dilute substitutional solute", "of": {"solute": "Zn"}, "method": {"name": "r²SCAN+rVV10 supercell, relaxed in a fixed cell and corrected for its strain", "program": "dft", "known_error": "In pure non-magnetic metals, plain r²SCAN missed 22 measured heats of solution by 0.13 eV on average and up to 0.5, 32 changes of volume by 0.6 Å³ and up to 3.8, with transition metals' the worst, and 18 bindings with a vacancy by 0.07 eV and up to 0.2, and all three heats at saturation were 0.3 to 0.7 eV too high; no compound was checked."}, "notes": ["One atom of Zn took the place of one of Sn or O in a supercell of 64 atoms that repeats every 10.7 Å, and the atoms were relaxed in the fixed cell. Each of two unlike sites was calculated.", "No site between the atoms was calculated. Each relaxation kept its starting symmetry, so a lower form with less would have been missed. Zero-point motion and the entropy of vibrations are left out.", "The values leave out spin–orbit coupling."], "caution": "Some of these results are doubtful; see the notes after them.", "values": {"replaces": "Sn", "heat_of_solution_from_its_element_eV": 0.42, "chemical_potential_of_the_replaced_atom_for_that_heat_from_its_element_eV": 0.0, "heat_of_solution_at_saturation_eV": 0.82, "change_of_volume_Å3_per_solute_atom": -2.0, "strongest_binding_with_a_neighbouring_vacancy_eV": null}, "structure": {"origin_choice": 2, "cell": {"a": 3.794, "c": 4.767}, "sites": [["Sn", "2c", 0.25, 0.25, 0.2403], ["O", "2a", 0.75, 0.25, 0]], "relaxed_in": "r²SCAN+rVV10", "starting_structure": "a measured one from the Crystallography Open Database"}, "ground_state": {"method": "r²SCAN+rVV10", "program": "dft", "energy_above_hull_meV_per_atom": 39, "magnetic_order": "none"}, "notes_on_the_results": {"notes": ["With a vacancy of Sn at 3.65 Å, a check fails. The electrons or holes that it frees crowd the bands of so small a supercell, which can make its energy far too high. So any figure below for the binding energy is only as calculated, and doesn't count as a value.", "Its heat of solution on Sn is 0.42 eV, counted from hcp Zn (space group P6_3/mmc). That is for the growth of the host that favours the solute most, with a chemical potential, counted from the element at 0 K, of 0.00 eV for Sn, in equilibrium with solid SnO₂ from the Materials Project. It would be 4.04 eV on O, in the growth that favours each. At saturation the heat on Sn is 0.82 eV, with chemical potentials, counted from the elements at 0 K, of −0.40 eV for Zn and 0.00 eV for Sn, in equilibrium with solid ZnO from the Materials Project. The higher that is, the less dissolves. The host lies 39 meV per atom above its competing phases, which set the chemical potentials. Its own atoms' are on average that much higher, and one element's may be several times that, which would shift the heats.", "Relaxing moves the nearest atoms: 4 O by 0.03 Å outwards on average. By the cell's stress and the host's bulk modulus, each atom of Zn would shrink the crystal by 2.0 Å³, or 12% of a mean atom's volume. No moment was put on the solute.", "Its binding energy with a vacancy of O at 2.22 Å is −0.08 eV, so they repel. There the Zn, which is on Sn, moves 0.72 Å towards the empty site, which is 32% of the way. With other neighbours it is −0.13 eV for Sn at 3.65 Å, −0.24 eV for Sn at 3.53 Å and −0.38 eV for Sn at 3.79 Å. Each is counted from the solute and the vacancy in cells of their own, with every cell corrected for its strain. With the vacancy of O at 2.22 Å, the Zn has gone 32% of the way to that site, and the pair might part more easily by leaving it there. A lone vacancy takes 1.37 eV on O and 1.63 eV on Sn, in the growth for which the heat of solution is given.", "Only the neutral solute was calculated. The host's bands only touch or overlap slightly, so the real crystal may have a gap, and a charged solute may then cost less.", "The remaining notes are on the crystal's structure and ground state.", "Only estimates put some other structures of this formula higher, so one may still be lower. They rest partly on a stored DFT result in the DFT code's r²SCAN+rVV10, and partly on structures that a learned potential relaxed, and DFT didn't.", "The ground state's bands, in r²SCAN+rVV10, touch or overlap only slightly, and that functional can close a real gap."]}, "run_times": {"this_property": ["Choice of a supercell: 3 s on 16 vCPUs (AMD EPYC).", "r²SCAN+rVV10 single point, 3 runs (4 atoms, 576 k-points): 5 s each on 4 vCPUs, summing to 15 s.", "r²SCAN+rVV10 single point, 16 runs: from 34 s to 97 s (both of those: 63 atoms, 16 k-points, spin-polarised) on 16 vCPUs, summing to 15 min.", "r²SCAN+rVV10 relaxation in a fixed cell, 17 runs (16 k-points): from 28 s (64 atoms, 4 steps) to 84 s (63 atoms, 8 steps) on 16 vCPUs (AMD EPYC), summing to 13 min.", "Together these used 7.7 vCPU-hours.", "Its runs, timed or not, include those on the perfect crystal, but not any shared ones behind its elements' energies and its competing phases."]}}